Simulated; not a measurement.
{"formula": "BeSiAsP", "space_group": "Cc", "property": "point defect", "of": {"defect": "P vacancy"}, "method": {"name": "HSE06 supercell at one k-point, with the atoms held where r²SCAN left them after a search in PBEsol, and corrected for its size", "program": "VASP 6.6.1, with our DFT code for the band gap and the permittivities, and pydefect 0.10.1 for the correction", "known_error": "Seven anion vacancies' levels were 0.5 eV from measured ones on average."}, "notes": ["Charges from +3 to −1 were calculated, in a supercell of 48 atoms whose images lie 9.8 Å apart. There, at one mean-value k-point, away from Γ, VASP relaxed twelve defect structures with PBEsol, and then, with r²SCAN, the best at each charge that the defect held. A relaxation stops, often at its first step in the second functional, once it is predicted to gain under 4 meV more in the first or 8 meV in the second, and that gain is counted. One that runs out of steps may have up to 50 meV left. The size correction (after Kumagai and Oba) uses a static permittivity of 10.1 to 10.5 by axis.", "The remaining notes are on the crystal's structure and ground state.", "The gap in r²SCAN is typically 20 to 30% too narrow, by our tests."], "structure": {"cell": {"a": 7.39, "b": 7.39, "c": 6.372, "beta": 125.22}, "sites": [["Be", "4a", 0, 0.133, 0], ["Si", "4a", 0.0134, 0.3807, 0.4999], ["As", "4a", 0.1241, 0.1164, 0.7501], ["P", "4a", 0.1392, 0.3685, 0.2499]], "relaxed_in": "r²SCAN", "starting_structure": "a calculated one from the Open Quantum Materials Database"}, "values": {"host_band_gap_eV": 1.71, "stable_charges": [1, 0, -1], "transition_levels": [{"charges": "+1/0", "above_valence_band_eV": 0.85, "below_conduction_band_eV": 0.86}, {"charges": "0/-1", "above_valence_band_eV": 1.39, "below_conduction_band_eV": 0.32}]}, "ground_state": {"method": "r²SCAN", "program": "our DFT code", "energy_above_hull_meV_per_atom": 4, "magnetic_order": "none"}, "notes_on_the_results": {"notes": ["VASP then ran HSE06 on three of the defect's structures and on the perfect cell, with the atoms held. Those are the states that were stable in r²SCAN or might become so, and the hybrid hasn't tested any other charge. The valence-band top is the perfect cell's highest level, moved by r²SCAN's step from its k-point to the true top, and the gap of 1.7 eV is HSE06's by our DFT code.", "As the Fermi level rises through the gap, the defect's charge goes from +1 to 0, then −1. (+1/0) lies 0.85 eV above the valence-band top and 0.86 eV below the conduction-band bottom. (0/−1) lies 1.39 eV above the valence-band top and 0.32 eV below the conduction-band bottom.", "Counting from the valence-band top, the study from r²SCAN's energies, in the same gap, has (+1/0) at 0.84 eV; (0/−1) at 1.44 eV.", "At a charge of +1, its 2 nearest Be (at first 2.18 Å away) move about 0.4 Å outwards, and its 2 nearest Si (at first 2.26 Å away) move about 0.2 Å inwards. At a charge of 0, with one unpaired electron and 54% of the atoms' spin on two Si, its 2 nearest Be (at first 2.18 Å away) move about 0.3 Å outwards, and its 2 nearest Si (at first 2.26 Å away) move about 0.2 Å inwards. At a charge of −1, its 2 nearest Be (at first 2.18 Å away) move about 0.05 Å outwards, and its 2 nearest Si (at first 2.26 Å away) move about 0.3 Å inwards."]}, "run_times": {"this_property": ["Our DFT code, r²SCAN single point (8 atoms, 75 k-points): 9 s on 4 vCPUs (AMD EPYC).", "Our DFT code, HSE06 single point with band energies, 2 runs (8 atoms, 5×5×5 k-mesh): 47 s (bands at 1 k-point) and 58 s (bands at 2 k-points) on 16 vCPUs (AMD EPYC).", "Our DFT code, r²SCAN single point with band energies (8 atoms, 128 k-points, bands at 4 k-points): 12 s on 4 vCPUs (AMD EPYC).", "Our DFT code, r²SCAN DFPT Γ-point phonons, permittivity and Born charges with their ground state (8 atoms, 147 k-points, 686-point k-mesh for the density and further k-points of its own for the field's response): 75 s on 16 vCPUs (AMD EPYC).", "pydefect, finite-size charge corrections, 13 runs: 2 to 3 s each on 4 vCPUs (Intel Xeon), summing to 28 s.", "Its runs, timed or not, include those on the perfect crystal, and the semilocal search for the defect's structures."]}}